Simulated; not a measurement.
{"formula": "LaAgO2", "space_group": "R-3m", "property": "elastic stiffness", "method": {"name": "r²SCAN, from the stresses under strains of about 1% with the atoms relaxed, at 0 K", "program": "dft", "known_error": "In our tests of r²SCAN on semiconductors and insulators without moments, the bulk modulus was typically 6% from the measured one (167 crystals), and the shear modulus 4%, mostly too high (57)."}, "notes": ["The constants are the independent ones, in Voigt's notation, with x along a and y in the plane of a and b.", "The first three moduli are a polycrystal's, as Hill's means of Reuss's and Voigt's bounds, and they give the sound speeds and the Debye temperature. The hydrostatic bulk modulus is a single crystal's, in the limit of zero pressure. The minimum conductivity is Cahill's estimate of what vibrations alone would carry in the same solid fully disordered, at high temperature, and isn't the crystal's.", "An elastically stable crystal can still have unstable vibrations.", "The remaining notes are on the crystal's structure and ground state.", "r²SCAN puts Cu's and Ag's filled d levels too high, so such a compound's gap is typically 0.8 to 1.5 eV too narrow, and can close."], "caution": "Some of these results are doubtful; see the notes after them.", "values": {"bulk_modulus_GPa": 99.0, "shear_modulus_GPa": 23.1, "young_modulus_GPa": 64.4, "poisson_ratio": 0.39, "elastically_stable": true, "elastic_constants_GPa": {"C11": 151, "C12": 63.5, "C13": 69.7, "C33": 191, "C44": 7.6, "C14": -1.8}, "density_g_per_cm3": 5.95, "hydrostatic_bulk_modulus_GPa": 98.3, "bulk_modulus_bounds_GPa": [98.3, 99.8], "shear_modulus_bounds_GPa": [15.2, 31.0], "universal_anisotropy_index": 5.2, "bulk_over_shear_modulus": 4.28, "young_moduli_along_x_y_z_GPa": [113, 113, 146], "linear_compressibilities_along_x_y_z_per_TPa": [3.89, 3.89, 2.39], "longitudinal_sound_speed_km_per_s": 4.67, "transverse_sound_speed_km_per_s": 1.97, "mean_sound_speed_km_per_s": 2.23, "debye_temperature_K": 247, "minimum_lattice_thermal_conductivity_W_per_m_K": 0.66}, "structure": {"cell": {"a": 3.82, "c": 18.46}, "sites": [["Ag", "3a", 0, 0, 0], ["La", "3b", 0, 0, 0.5], ["O", "6c", 0, 0, 0.1105]], "relaxed_in": "r²SCAN", "starting_structure": "a calculated one from the Materials Project"}, "ground_state": {"method": "r²SCAN", "program": "dft", "energy_above_hull_meV_per_atom": 23, "magnetic_order": "none"}, "notes_on_the_results": {"notes": ["The crystal is so anisotropic that its polycrystal's shear modulus, and what follows from that, is only a rough guide."]}, "run_times": {"this_property": ["r²SCAN relaxation in a fixed cell for the elastic constants, 5 runs (4 atoms, 256 k-points): from 6 s (1 step) to 19 s (3 steps) on 4 vCPUs, summing to 58 s."]}}